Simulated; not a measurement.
{"formula": "Rb4MnBr6", "space_group": "R-3c", "property": "Bader charges", "method": {"name": "r²SCAN+U+rVV10 (U = 1.7 eV on Mn), with Bader's analysis of the density", "program": "our DFT code", "known_error": "In our tests on over 100 crystals, our DFT code's and VASP's mean charges of an element differed by 0.01 e in the median, and by about 0.3 e at most, in perchlorates, where our DFT code's match a calculation with all the electrons."}, "notes": ["A Bader charge is not an oxidation state: in a salt it's usually smaller, and in an alloy it also counts how the atoms share the space.", "Our own script averages the atoms' charges, and gives any maximum of the density on a bond between two like atoms of a non-metal or metalloid to those atoms.", "The remaining notes are on the crystal's structure and ground state.", "In our tests on five chlorides and bromides, the gap in r²SCAN with a U was up to 1.5 eV too narrow.", "r²SCAN+U+rVV10 can choose the wrong magnetic order, or give one to a crystal that really has none."], "caution": "The crystal's structure or ground state is in some doubt; see the notes after the results.", "values": {"mean_charges_e": {"Rb": 0.84, "Mn": 1.35, "Br": -0.79}, "mean_basin_volumes_Å3": {"Rb": 28.3, "Mn": 12.6, "Br": 40.9}}, "structure": {"cell": {"a": 12.842, "c": 16.158}, "sites": [["Rb", "6a", 0, 0, 0.25], ["Rb", "18e", 0.3738, 0, 0.25], ["Mn", "6b", 0, 0, 0], ["Br", "36f", 0.028, 0.1865, 0.4024]], "relaxed_in": "r²SCAN+U+rVV10 (U = 1.7 eV on Mn)", "starting_structure": "a calculated one from the Materials Cloud three-dimensional crystals database, as copied in the data set Massive Atomic Diversity"}, "ground_state": {"method": "r²SCAN+U+rVV10", "program": "our DFT code", "energy_above_hull_meV_per_atom": 0, "magnetic_order": "antiferromagnetic", "kind_of_order_is_decided_in_this_method": false}, "notes_on_the_results": {"notes": ["The basins leave out 4% of the cell, where the density is under 0.001 electrons per bohr³.", "The remaining notes are on the crystal's structure and ground state.", "The magnetic order is undecided, since the lowest states are too close to rank with confidence. The spins lie 7.9 Å or more apart and hardly couple, so they would be paramagnetic at all but the lowest temperatures.", "The gap depends on the order: in r²SCAN+U+rVV10 and on the same k-points, another state, with a net moment of 5.0 μB per formula unit, has a gap that is 0.18 eV narrower."]}, "run_times": {"this_property": ["Our DFT code, r²SCAN+U+rVV10 single point with Bader charges (22 atoms, 54 k-points, spin-polarised): 36 s on 16 vCPUs (AMD EPYC)."]}}